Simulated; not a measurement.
{"formula": "BaRhIn3", "space_group": "Pnma", "property": "Bader charges", "method": {"name": "r²SCAN, with Bader's analysis of the density", "program": "our DFT code", "known_error": "In our tests on over 100 crystals, our DFT code's and VASP's mean charges of an element differed by 0.01 e in the median, and by about 0.3 e at most, in perchlorates, where our DFT code's match a calculation with all the electrons."}, "notes": ["Sites are numbered by element in the order of the structure's list, and are given only where an element's atoms differ by 0.05 e or more.", "A Bader charge is not an oxidation state: in a salt it's usually smaller, and in an alloy it also counts how the atoms share the space.", "Our own script averages the atoms' charges, and gives any maximum of the density on a bond between two like atoms of a non-metal or metalloid to those atoms.", "Electrons between the atoms, as in an electride, count as an atom's unless the density has a maximum there."], "values": {"mean_charges_e": {"Ba": 1.14, "Rh": -1.03, "In": -0.04}, "charges_of_unlike_sites_e": {"In1": 0.08, "In2": -0.19, "In3": 0.0}, "mean_basin_volumes_Å3": {"Ba": 28.6, "Rh": 23.1, "In": 25.9}}, "structure": {"cell": {"a": 9.206, "b": 4.598, "c": 12.215}, "sites": [["Ba", "4c", 0.1809, 0.25, 0.0022], ["Rh", "4c", 0.1093, 0.25, 0.3566], ["In", "4c", 0.0543, 0.25, 0.5788], ["In", "4c", 0.3607, 0.25, 0.7229], ["In", "4c", 0.3791, 0.25, 0.2729]], "relaxed_in": "r²SCAN", "starting_structure": "a calculated one from the Alexandria database"}, "ground_state": {"method": "r²SCAN", "program": "our DFT code", "energy_above_hull_meV_per_atom": 57, "magnetic_order": "none"}, "run_times": {"this_property": ["Our DFT code, r²SCAN single point with Bader charges (20 atoms, 168 k-points): 24 s on 16 vCPUs (Intel Xeon)."]}}